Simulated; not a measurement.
{"formula": "AuGeSe3", "space_group": "C2/m", "property": "band gap", "method": {"name": "HSE06, without phonons or spin–orbit coupling, but for the values that name the coupling", "program": "dft", "known_error": "In our tests HSE06 closed several narrow gaps, of up to 0.3 eV, and an optical one of 0.75 eV. A zero can also be false where the real crystal has a lower symmetry."}, "notes": ["The calculation keeps the crystal's symmetry, so it could miss a gap that needs orbitals or charges to order, or atoms to pair."], "values": {"band_gap_eV": 0.0, "band_gap_with_spin_orbit_eV": 0.0}, "structure": {"cell": {"a": 13.63, "b": 3.761, "c": 9.907, "beta": 96.22}, "sites": [["Au", "4i", 0.1151, 0, 0.4062], ["Ge", "4i", 0.425, 0, 0.2063], ["Se", "4i", 0.1356, 0, 0.93], ["Se", "4i", 0.3549, 0, 0.4193], ["Se", "4i", 0.3989, 0, 0.7682]], "relaxed_in": "r²SCAN+rVV10", "starting_structure": "a calculated one from the Alexandria database"}, "ground_state": {"method": "r²SCAN+rVV10", "program": "dft", "energy_above_hull_meV_per_atom": 80, "band_gap_eV": 0.0, "band_gap_with_spin_orbit_eV": 0.0, "magnetic_order": "none"}, "notes_on_the_results": {"notes": ["When HSE06 is made self-consistent with spin–orbit coupling, there is still no gap."]}, "run_times": {"this_property": ["HSE06 single point with band energies (10 atoms, 81 k-points, bands at 12 k-points): 39 s on 16 vCPUs (AMD EPYC).", "r²SCAN+SOC single point with band energies (10 atoms, 120 k-points, with a search for the band edges over many further k-points): 19 s on 16 vCPUs (AMD EPYC).", "HSE06+SOC single point with band energies (10 atoms, 81 k-points, bands at 3 k-points): 3.8 min on 32 vCPUs (AMD EPYC).", "r²SCAN single point (10 atoms, 40 k-points): 10 s on 4 vCPUs (AMD EPYC).", "r²SCAN single point (10 atoms, 400 k-points): 35 s on 16 vCPUs (Intel Xeon).", "r²SCAN single point with band energies (10 atoms, 180 k-points, bands at 277 k-points): 17 s on 16 vCPUs (AMD EPYC).", "Together these used 2.5 vCPU-hours."]}}